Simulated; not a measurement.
{"formula": "CsMg2Zn2P3", "space_group": "Pmmm", "property": "orbital make-up of the electronic states", "method": {"name": "r²SCAN, with Löwdin's projections of the states", "program": "our DFT code", "known_error": "In our tests on 61 crystals, our DFT code and VASP agreed within 0.05 eV on a centre and 1 point on a share nine times in ten, but another choice of orbitals often changes a share by 10 to 60% of itself, and typically moves a centre by 0.1 eV, or by 0.3 for an early metal's d and 0.7 for a metal's p."}, "notes": ["Our DFT code projects the states on free atoms' orbitals, made orthogonal by Löwdin's method, and our own script averages over energy, so counts and shares are approximate.", "A shell's centre is the mean energy of the middle 80% of its filled states, over all its element's atoms, and its marks are the means around their 10% and 90% points. Its count includes its share of the bonds, so a formally empty shell has one too.", "In our tests against measurement (in arXiv:1505.05245 and arXiv:2007.11150), r²SCAN put the d states of Zn and Cd 1.6 to 3.2 eV too high.", "Energies are from the valence-band top, and states are counted down to −17 eV. A shell may have gaps between its marks, so its centre is a mean and needn't be a level. Weight in a distant band can pull a mark far out, and the centre too.", "The shares of the highest filled and the lowest empty state are means over any states that are degenerate with them. Those within 0.3 eV can differ, since a flatter band nearby can outweigh that state.", "The empty d shell of Cs isn't projected on, so the other atoms' shares take in part of that weight.", "These states are calculated without spin–orbit coupling, which would split Cs 5p.", "The remaining notes are on the crystal's structure and ground state.", "The gap in r²SCAN is typically 20 to 30% too narrow, by our tests."], "caution": "Some of these results are doubtful; see the notes after them.", "structure": {"cell": {"a": 4.092, "b": 4.32, "c": 10.518}, "sites": [["Cs", "1a", 0, 0, 0], ["Mg", "2s", 0.5, 0, 0.3483], ["Zn", "2r", 0, 0.5, 0.345], ["P", "1c", 0, 0, 0.5], ["P", "2t", 0.5, 0.5, 0.2266]], "relaxed_in": "r²SCAN", "starting_structure": "a calculated one from the Open Quantum Materials Database"}, "values": {"filled_shells": {"Cs 5p": {"electrons_per_atom": 6.0, "centre_eV": -8.67, "lower_mark_eV": -9.1, "upper_mark_eV": -8.4}, "Zn 3d": {"electrons_per_atom": 10.0, "centre_eV": -6.85, "lower_mark_eV": -7.0, "upper_mark_eV": -6.6}, "P 3p": {"electrons_per_atom": 4.8, "centre_eV": -2.03, "lower_mark_eV": -4.8, "upper_mark_eV": -0.5}}, "shares_within_0.3_eV_of_the_valence_band_top_percent": {"P 3p": 92, "Zn 3d": 3, "the rest": 5}, "shares_within_0.3_eV_of_the_conduction_band_bottom_percent": {"P 3p": 10, "the rest": 90}, "shares_of_the_highest_filled_state_percent": {"P 3p": 93, "Zn 3d": 4, "the rest": 4}, "shares_of_the_lowest_empty_state_percent": {"P 3p": 11, "Zn 3d": 1, "the rest": 88}}, "ground_state": {"method": "r²SCAN", "program": "our DFT code", "energy_above_hull_meV_per_atom": 0, "magnetic_order": "none"}, "notes_on_the_results": {"notes": ["The highest energy at which Cs 5p holds most of the states is −8.25 eV, and the next band begins 1.15 eV above that.", "The rest of the states lies in shells that aren't named, such as most elements' outer s, or in no orbital, as between the atoms. At the conduction-band bottom it is so large that the named shells are a poor description. Most metals' empty p shells aren't projected on, so their neighbours' counts and shares take in part of that weight."]}, "run_times": {"this_property": ["Our DFT code, r²SCAN single point with density of states (8 atoms, 108 k-points, 1,092-point k-mesh for the density of states): 13 s on 16 vCPUs (Intel Xeon)."]}}